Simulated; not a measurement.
{"formula": "KAuS5", "space_group": "Ibam", "property": "Bader charges", "method": {"name": "r²SCAN, with Bader's analysis of the density", "program": "our DFT code", "known_error": "In our tests on over 100 crystals, our DFT code's and VASP's mean charges of an element differed by 0.01 e in the median, and by about 0.3 e at most, in perchlorates, where our DFT code's match a calculation with all the electrons."}, "notes": ["Sites are numbered by element in the order of the structure's list, and are given only where an element's atoms differ by 0.05 e or more.", "A Bader charge is not an oxidation state: in a salt it's usually smaller, and in an alloy it also counts how the atoms share the space.", "Our own script averages the atoms' charges, and gives any maximum of the density on a bond between two like atoms of a non-metal or metalloid to those atoms.", "The values leave out spin–orbit coupling.", "The remaining notes are on the crystal's structure and ground state.", "The gap in r²SCAN is typically 20 to 30% too narrow, by our tests."], "structure": {"cell": {"a": 8.463, "b": 10.869, "c": 15.601}, "sites": [["K", "4a", 0, 0, 0.25], ["K", "4d", 0.5, 0, 0], ["Au", "8g", 0, 0.3633, 0.25], ["S", "8j", 0.0669, 0.161, 0], ["S", "16k", 0.2006, 0.3608, 0.1493], ["S", "16k", 0.2086, 0.1795, 0.1072]], "relaxed_in": "r²SCAN", "starting_structure": "a measured one from the Crystallography Open Database"}, "values": {"mean_charges_e": {"K": 0.86, "Au": 0.1, "S": -0.19}, "charges_of_unlike_sites_e": {"S1": -0.05, "S2": -0.36, "S3": -0.09}, "mean_basin_volumes_Å3": {"K": 21.8, "Au": 26.7, "S": 26.2}}, "ground_state": {"method": "r²SCAN", "program": "our DFT code", "energy_above_hull_meV_per_atom": 0, "magnetic_order": "none"}, "run_times": {"this_property": ["Our DFT code, r²SCAN single point with Bader charges (28 atoms, 72 k-points): 19 s on 16 vCPUs (AMD EPYC)."]}}